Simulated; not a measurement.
{"material": "amorphous In₀.₆Hf₀.₄O₁.₇ on GaN", "family": "amorphous insulators on GaN and silicon carbide", "design": {"channel": "GaN", "host": "In", "guest": "Hf", "share": 0.4, "nitrogen": 0}, "what": "one periodic stack of partly crystallised In₀.₆Hf₀.₄O₁.₇ and GaN(0001), with two interfaces", "formula": "Ga120Hf17In26H18N120O82", "method": "Quenched from the melt with the learned potential PET-MAD, and partly relaxed in r²SCAN with the channel's inner planes held. The barriers use this stack's line-up, HSE06 edges for the channel, and dielectric-dependent PBE0 edges for the vibrating glass. The channel is two mirrored halves, whose backs are capped with hydrogen and face each other across a gap.", "check_against_measurements": {"summary": "Barriers for holes were compared with 18 photoemission values from three groups, mostly of simple oxides on GaN. A change of insulator within one group's values was 0.63 eV off, against 1.03 eV for predicting no change, but among the metal oxides alone it was hardly better than predicting no change. Barriers for electrons failed the same check (1.6 eV off, no better than no change), and oxynitrides, the interface's own dipole and the other properties are unchecked.", "properties": {"barrier for holes": {"bar": "missed, with an error in a change of 0.63 eV, where 0.5 was allowed and predicting no change gives 1.03", "least_change_taken_as_resolved": "0.65 eV"}}, "failed": {"barrier for electrons": "an error in a change of 1.63 eV, against a bar of 0.50 and 1.60 for predicting no change"}}, "known_limit": "Against 12 measured cases on GaN and SiC, ten of this method's conduction edges were within about 0.8 eV, as often high as low. MgO's was about 3 eV too low, and that of an oxide of Al and Ti 1.5 eV too high. So a change in the barrier for electrons between insulators was no better than predicting none.", "caveats": ["By our own rule, a cell is partly crystallised if its cations' strongest Bragg peak is over half a perfect crystal's. Glassy ones have 0.15 to 0.4 of it, and some lie between.", "The hybrid's gaps of these glasses can miss those of real films by about 2 eV either way. Silica's is 9.9 eV against a measured 8.9 (Afanas'ev and Stesmans, 2000), and MgO's barriers on GaN are 2.3 eV for holes and 0.1 for electrons, against a measured 1.2 and 2.8 (Supardan and colleagues, 2019)."], "quench_ps": 13.8, "partly_crystallised": true, "strongest_bragg_peak_of_the_cations": 0.502, "barriers_ev": {"electrons": -0.575, "holes": 1.19}, "r2scan_gap_at_one_k_point_ev": 2.039, "largest_force_left_ev_angstrom": 0.338, "structure_from_learned_potential": {"lattice_angstrom": [[9.567, 5.524, 0.0], [-9.567, 5.524, 0.0], [0.0, 0.0, 47.22]], "sites_fractional": [["Ga", 0.0048, 0.5012, 0.5937], ["Ga", 0.1685, 0.8347, 0.595], ["Ga", 0.0023, 0.0014, 0.5928], ["Ga", 0.1659, 0.3355, 0.5947], ["Ga", 0.3356, 0.6675, 0.5962], ["Ga", 0.3352, 0.168, 0.594], ["Ga", 0.5018, 0.503, 0.5951], ["Ga", 0.6645, 0.8302, 0.5938], ["Ga", 0.5012, 0.0035, 0.5947], ["Ga", 0.6689, 0.3358, 0.5935], ["Ga", 0.8336, 0.6721, 0.5938], ["Ga", 0.8325, 0.1709, 0.5942], ["N", 0.1713, 0.6694, 0.5812], ["N", 0.3343, 0.002, 0.5805], ["N", 0.1695, 0.1704, 0.5807], ["N", 0.3342, 0.5023, 0.5811], ["N", 0.4994, 0.8352, 0.5815], ["N", 0.5015, 0.3364, 0.581], ["N", 0.6646, 0.6662, 0.5799], ["N", 0.8321, 0.9997, 0.5809], ["N", 0.6652, 0.1684, 0.5801], ["N", 0.8366, 0.5027, 0.5809], ["N", 0.0033, 0.8352, 0.5802], ["N", 0.0013, 0.3341, 0.5802], ["Ga", 0.1678, 0.6673, 0.5398], ["Ga", 0.3334, 0.0001, 0.5395], ["Ga", 0.1674, 0.1677, 0.5394], ["Ga", 0.3336, 0.5007, 0.5398], ["Ga", 0.4995, 0.8334, 0.5398], ["Ga", 0.5002, 0.334, 0.5395], ["Ga", 0.6661, 0.6663, 0.5391], ["Ga", 0.8329, 0.9999, 0.5395], ["Ga", 0.6663, 0.1666, 0.5392], ["Ga", 0.8339, 0.5004, 0.5395], ["Ga", 0.0008, 0.8334, 0.5392], ["Ga", 0.0003, 0.3333, 0.5392], ["N", 0.0, 0.5, 0.5256], ["N", 0.1667, 0.8333, 0.5256], ["N", 0.0, 0.0, 0.5256], ["N", 0.1667, 0.3333, 0.5256], ["N", 0.3333, 0.6667, 0.5256], ["N", 0.3333, 0.1667, 0.5256], ["N", 0.5, 0.5, 0.5256], ["N", 0.6667, 0.8333, 0.5256], ["N", 0.5, 0.0, 0.5256], ["N", 0.6667, 0.3333, 0.5256], ["N", 0.8333, 0.6667, 0.5256], ["N", 0.8333, 0.1667, 0.5256], ["Ga", 0.0, 0.5, 0.4842], ["Ga", 0.1667, 0.8333, 0.4842], ["Ga", 0.0, 0.0, 0.4842], ["Ga", 0.1667, 0.3333, 0.4842], ["Ga", 0.3333, 0.6667, 0.4842], ["Ga", 0.3333, 0.1667, 0.4842], ["Ga", 0.5, 0.5, 0.4842], ["Ga", 0.6667, 0.8333, 0.4842], ["Ga", 0.5, 0.0, 0.4842], ["Ga", 0.6667, 0.3333, 0.4842], ["Ga", 0.8333, 0.6667, 0.4842], ["Ga", 0.8333, 0.1667, 0.4842], ["N", 0.1667, 0.6667, 0.4706], ["N", 0.3333, 1.0, 0.4706], ["N", 0.1667, 0.1667, 0.4706], ["N", 0.3333, 0.5, 0.4706], ["N", 0.5, 0.8333, 0.4706], ["N", 0.5, 0.3333, 0.4706], ["N", 0.6667, 0.6667, 0.4706], ["N", 0.8333, 1.0, 0.4706], ["N", 0.6667, 0.1667, 0.4706], ["N", 0.8333, 0.5, 0.4706], ["N", 0.0, 0.8333, 0.4706], ["N", 1.0, 0.3333, 0.4706], ["Ga", 0.1667, 0.6667, 0.4292], ["Ga", 0.3333, 1.0, 0.4292], ["Ga", 0.1667, 0.1667, 0.4292], ["Ga", 0.3333, 0.5, 0.4292], ["Ga", 0.5, 0.8333, 0.4292], ["Ga", 0.5, 0.3333, 0.4292], ["Ga", 0.6667, 0.6667, 0.4292], ["Ga", 0.8333, 1.0, 0.4292], ["Ga", 0.6667, 0.1667, 0.4292], ["Ga", 0.8333, 0.5, 0.4292], ["Ga", 0.0, 0.8333, 0.4292], ["Ga", 1.0, 0.3333, 0.4292], ["N", 0.0, 0.5, 0.4156], ["N", 0.1667, 0.8333, 0.4156], ["N", 0.0, 0.0, 0.4156], ["N", 0.1667, 0.3333, 0.4156], ["N", 0.3333, 0.6667, 0.4156], ["N", 0.3333, 0.1667, 0.4156], ["N", 0.5, 0.5, 0.4156], ["N", 0.6667, 0.8333, 0.4156], ["N", 0.5, 0.0, 0.4156], ["N", 0.6667, 0.3333, 0.4156], ["N", 0.8333, 0.6667, 0.4156], ["N", 0.8333, 0.1667, 0.4156], ["Ga", 0.0, 0.5, 0.3742], ["Ga", 0.1667, 0.8333, 0.3742], ["Ga", 0.0, 0.0, 0.3742], ["Ga", 0.1667, 0.3333, 0.3742], ["Ga", 0.3333, 0.6667, 0.3742], ["Ga", 0.3333, 0.1667, 0.3742], ["Ga", 0.5, 0.5, 0.3742], ["Ga", 0.6667, 0.8333, 0.3742], ["Ga", 0.5, 0.0, 0.3742], ["Ga", 0.6667, 0.3333, 0.3742], ["Ga", 0.8333, 0.6667, 0.3742], ["Ga", 0.8333, 0.1667, 0.3742], ["N", 0.1667, 0.6667, 0.3606], ["N", 0.3333, 1.0, 0.3606], ["N", 0.1667, 0.1667, 0.3606], ["N", 0.3333, 0.5, 0.3606], ["N", 0.5, 0.8333, 0.3606], ["N", 0.5, 0.3333, 0.3606], ["N", 0.6667, 0.6667, 0.3606], ["N", 0.8333, 1.0, 0.3606], ["N", 0.6667, 0.1667, 0.3606], ["N", 0.8333, 0.5, 0.3606], ["N", 0.0, 0.8333, 0.3606], ["N", 1.0, 0.3333, 0.3606], ["H", 0.3333, 1.0, 0.339], ["H", 0.1667, 0.1667, 0.339], ["H", 0.3333, 0.5, 0.339], ["H", 0.5, 0.8333, 0.339], ["H", 0.6667, 0.6667, 0.339], ["H", 0.6667, 0.1667, 0.339], ["H", 0.8333, 0.5, 0.339], ["H", 0.0, 0.8333, 0.339], ["H", 1.0, 0.3333, 0.339], ["Ga", 0.9999, 0.4972, 0.0003], ["Ga", 0.1678, 0.8303, 0.001], ["Ga", 0.9998, 0.9988, 0.0001], ["Ga", 0.1677, 0.3294, 0.0036], ["Ga", 0.3319, 0.6628, 0.0015], ["Ga", 0.3352, 0.161, 0.0006], ["Ga", 0.4951, 0.4913, 0.9997], ["Ga", 0.6614, 0.8268, 0.9989], ["Ga", 0.5021, 0.9966, 0.9993], ["Ga", 0.6714, 0.3301, 0.9963], ["Ga", 0.8366, 0.6632, 0.0006], ["Ga", 0.8335, 0.1626, 0.9971], ["N", 0.1647, 0.6632, 0.0144], ["N", 0.3361, 0.9959, 0.014], ["N", 0.1678, 0.1607, 0.0144], ["N", 0.335, 0.4979, 0.0151], ["N", 0.4994, 0.8306, 0.0139], ["N", 0.5044, 0.3289, 0.0127], ["N", 0.6661, 0.6612, 0.0124], ["N", 0.8299, 0.9952, 0.0124], ["N", 0.6687, 0.1643, 0.0122], ["N", 0.8326, 0.4958, 0.0134], ["N", 0.9997, 0.8317, 0.0138], ["N", 0.9969, 0.328, 0.0134], ["Ga", 0.1662, 0.6661, 0.0552], ["Ga", 0.3343, 0.9996, 0.055], ["Ga", 0.167, 0.1652, 0.0554], ["Ga", 0.3344, 0.5003, 0.0557], ["Ga", 0.5004, 0.8337, 0.0549], ["Ga", 0.5016, 0.333, 0.0542], ["Ga", 0.6666, 0.6661, 0.0543], ["Ga", 0.8325, 0.9998, 0.0541], ["Ga", 0.6673, 0.167, 0.0538], ["Ga", 0.8326, 0.4988, 0.0546], ["Ga", 0.9999, 0.8332, 0.055], ["Ga", 0.9984, 0.3322, 0.0548], ["N", 0.0, 0.5, 0.0686], ["N", 0.1667, 0.8333, 0.0686], ["N", 0.0, 0.0, 0.0686], ["N", 0.1667, 0.3333, 0.0686], ["N", 0.3333, 0.6667, 0.0686], ["N", 0.3333, 0.1667, 0.0686], ["N", 0.5, 0.5, 0.0686], ["N", 0.6667, 0.8333, 0.0686], ["N", 0.5, 0.0, 0.0686], ["N", 0.6667, 0.3333, 0.0686], ["N", 0.8333, 0.6667, 0.0686], ["N", 0.8333, 0.1667, 0.0686], ["Ga", 0.0, 0.5, 0.11], ["Ga", 0.1667, 0.8333, 0.11], ["Ga", 0.0, 0.0, 0.11], ["Ga", 0.1667, 0.3333, 0.11], ["Ga", 0.3333, 0.6667, 0.11], ["Ga", 0.3333, 0.1667, 0.11], ["Ga", 0.5, 0.5, 0.11], ["Ga", 0.6667, 0.8333, 0.11], ["Ga", 0.5, 0.0, 0.11], ["Ga", 0.6667, 0.3333, 0.11], ["Ga", 0.8333, 0.6667, 0.11], ["Ga", 0.8333, 0.1667, 0.11], ["N", 0.1667, 0.6667, 0.1236], ["N", 0.3333, 1.0, 0.1236], ["N", 0.1667, 0.1667, 0.1236], ["N", 0.3333, 0.5, 0.1236], ["N", 0.5, 0.8333, 0.1236], ["N", 0.5, 0.3333, 0.1236], ["N", 0.6667, 0.6667, 0.1236], ["N", 0.8333, 1.0, 0.1236], ["N", 0.6667, 0.1667, 0.1236], ["N", 0.8333, 0.5, 0.1236], ["N", 0.0, 0.8333, 0.1236], ["N", 1.0, 0.3333, 0.1236], ["Ga", 0.1667, 0.6667, 0.165], ["Ga", 0.3333, 1.0, 0.165], ["Ga", 0.1667, 0.1667, 0.165], ["Ga", 0.3333, 0.5, 0.165], ["Ga", 0.5, 0.8333, 0.165], ["Ga", 0.5, 0.3333, 0.165], ["Ga", 0.6667, 0.6667, 0.165], ["Ga", 0.8333, 1.0, 0.165], ["Ga", 0.6667, 0.1667, 0.165], ["Ga", 0.8333, 0.5, 0.165], ["Ga", 0.0, 0.8333, 0.165], ["Ga", 1.0, 0.3333, 0.165], ["N", 0.0, 0.5, 0.1786], ["N", 0.1667, 0.8333, 0.1786], ["N", 0.0, 0.0, 0.1786], ["N", 0.1667, 0.3333, 0.1786], ["N", 0.3333, 0.6667, 0.1786], ["N", 0.3333, 0.1667, 0.1786], ["N", 0.5, 0.5, 0.1786], ["N", 0.6667, 0.8333, 0.1786], ["N", 0.5, 0.0, 0.1786], ["N", 0.6667, 0.3333, 0.1786], ["N", 0.8333, 0.6667, 0.1786], ["N", 0.8333, 0.1667, 0.1786], ["Ga", 0.0, 0.5, 0.22], ["Ga", 0.1667, 0.8333, 0.22], ["Ga", 0.0, 0.0, 0.22], ["Ga", 0.1667, 0.3333, 0.22], ["Ga", 0.3333, 0.6667, 0.22], ["Ga", 0.3333, 0.1667, 0.22], ["Ga", 0.5, 0.5, 0.22], ["Ga", 0.6667, 0.8333, 0.22], ["Ga", 0.5, 0.0, 0.22], ["Ga", 0.6667, 0.3333, 0.22], ["Ga", 0.8333, 0.6667, 0.22], ["Ga", 0.8333, 0.1667, 0.22], ["N", 0.1667, 0.6667, 0.2336], ["N", 0.3333, 1.0, 0.2336], ["N", 0.1667, 0.1667, 0.2336], ["N", 0.3333, 0.5, 0.2336], ["N", 0.5, 0.8333, 0.2336], ["N", 0.5, 0.3333, 0.2336], ["N", 0.6667, 0.6667, 0.2336], ["N", 0.8333, 1.0, 0.2336], ["N", 0.6667, 0.1667, 0.2336], ["N", 0.8333, 0.5, 0.2336], ["N", 0.0, 0.8333, 0.2336], ["N", 1.0, 0.3333, 0.2336], ["H", 0.3333, 1.0, 0.2552], ["H", 0.1667, 0.1667, 0.2552], ["H", 0.3333, 0.5, 0.2552], ["H", 0.5, 0.8333, 0.2552], ["H", 0.6667, 0.6667, 0.2552], ["H", 0.6667, 0.1667, 0.2552], ["H", 0.8333, 0.5, 0.2552], ["H", 0.0, 0.8333, 0.2552], ["H", 1.0, 0.3333, 0.2552], ["O", 0.183, 0.846, 0.6338], ["O", 0.2407, 0.4657, 0.7886], ["O", 0.9929, 0.0009, 0.7365], ["O", 0.6186, 0.5277, 0.8619], ["O", 0.843, 0.0033, 0.6903], ["In", 0.0871, 0.172, 0.8163], ["O", 0.5952, 0.7036, 0.9041], ["In", 0.1606, 0.4747, 0.9405], ["O", 0.6446, 0.651, 0.6933], ["O", 0.2982, 0.245, 0.7993], ["O", 0.8223, 0.1144, 0.8988], ["O", 0.3354, 0.5742, 0.9111], ["Hf", 0.4597, 0.7634, 0.9315], ["In", 0.3073, 0.2942, 0.9389], ["O", 0.4847, 0.5273, 0.7482], ["O", 0.4169, 0.3534, 0.9012], ["O", 0.0074, 0.8386, 0.6864], ["Hf", 0.4496, 0.5262, 0.8831], ["O", 0.7666, 0.7274, 0.7803], ["O", 0.6539, 0.1786, 0.6902], ["O", 0.1242, 0.5789, 0.8495], ["O", 0.2612, 0.7376, 0.805], ["In", 0.1458, 0.4911, 0.6624], ["O", 0.6223, 0.7908, 0.9604], ["O", 0.0257, 0.1949, 0.8538], ["O", 0.3781, 0.2547, 0.7379], ["O", 0.1928, 0.6747, 0.6862], ["O", 0.5041, 0.9937, 0.9598], ["O", 0.181, 0.9967, 0.9161], ["O", 0.8734, 0.8633, 0.9108], ["In", 0.8366, 0.8228, 0.7096], ["In", 0.1576, 0.6967, 0.8878], ["Hf", 0.092, 0.73, 0.8257], ["O", 0.8833, 0.5089, 0.6897], ["Hf", 0.0243, 0.1737, 0.7079], ["O", 0.0094, 0.5042, 0.6328], ["O", 0.4785, 0.0117, 0.7402], ["Hf", 0.8249, 0.3336, 0.7121], ["In", 0.488, 0.2503, 0.8111], ["O", 0.5151, 0.8362, 0.6832], ["In", 0.8672, 0.0455, 0.7649], ["O", 0.3198, 0.6551, 0.9632], ["Hf", 0.5302, 0.1818, 0.6583], ["O", 0.9937, 0.9942, 0.9607], ["In", 0.7112, 0.6432, 0.8224], ["O", 0.4599, 0.0506, 0.8029], ["Hf", 0.3259, 0.3344, 0.6571], ["O", 0.5836, 0.9428, 0.9118], ["O", 0.1368, 0.2951, 0.7423], ["In", 0.3449, 0.0705, 0.7218], ["In", 0.3406, 0.8364, 0.6595], ["O", 0.0446, 0.4887, 0.906], ["In", 0.826, 0.0059, 0.6472], ["O", 0.648, 0.4426, 0.7992], ["In", 0.0504, 0.7017, 0.7087], ["In", 0.1424, 0.983, 0.6573], ["O", 0.9076, 0.6772, 0.8479], ["In", 0.6924, 0.9206, 0.8771], ["O", 0.31, 0.8134, 0.9169], ["O", 0.5084, 0.1976, 0.8522], ["O", 0.5028, 0.8476, 0.8528], ["O", 0.8193, 0.1694, 0.6322], ["Hf", 0.5721, 0.7106, 0.7686], ["O", 0.9779, 0.6897, 0.9079], ["O", 0.1675, 0.1731, 0.6822], ["O", 0.9756, 0.9857, 0.7941], ["In", 0.7953, 0.5266, 0.7655], ["Hf", 0.5197, 0.6718, 0.6626], ["O", 0.0029, 0.008, 0.6318], ["Hf", 0.0197, 0.8531, 0.9366], ["O", 0.2173, 0.8622, 0.8573], ["O", 0.7137, 0.5307, 0.9121], ["O", 0.6861, 0.3887, 0.7328], ["O", 0.702, 0.876, 0.7416], ["O", 0.1722, 0.3251, 0.9654], ["Hf", 0.6811, 0.1393, 0.9282], ["O", 0.0039, 0.5011, 0.9612], ["O", 0.1919, 0.8814, 0.7441], ["In", 0.5844, 0.325, 0.8881], ["O", 0.526, 0.646, 0.8089], ["Hf", 0.3133, 0.355, 0.764], ["O", 0.4923, 0.0152, 0.6341], ["O", 0.766, 0.8118, 0.8544], ["O", 0.1688, 0.8518, 0.9625], ["O", 0.4856, 0.5048, 0.6345], ["In", 0.4283, 0.9812, 0.8474], ["Hf", 0.3481, 0.8954, 0.7752], ["In", 0.9528, 0.1002, 0.928], ["O", 0.3396, 0.0169, 0.6801], ["O", 0.3417, 0.1542, 0.9616], ["O", 0.9025, 0.706, 0.7368], ["O", 0.7651, 0.3226, 0.9041], ["Hf", 0.863, 0.4854, 0.9307], ["O", 0.6574, 0.8172, 0.6335], ["Hf", 0.0142, 0.8538, 0.7707], ["O", 0.9467, 0.4663, 0.7461], ["In", 0.6238, 0.9869, 0.7148], ["O", 0.9643, 0.6626, 0.7905], ["O", 0.1776, 0.349, 0.634], ["In", 0.3358, 0.6224, 0.8236], ["In", 0.0521, 0.3986, 0.7691], ["O", 0.828, 0.1495, 0.9575], ["O", 0.1301, 0.2843, 0.9134], ["O", 0.1715, 0.9037, 0.7983], ["In", 0.6613, 0.6397, 0.9427], ["O", 0.7115, 0.3328, 0.9577], ["O", 0.6699, 0.3377, 0.6334], ["In", 0.8477, 0.5279, 0.6484], ["O", 0.3432, 0.178, 0.6339], ["O", 0.4504, 0.7906, 0.7681], ["Hf", 0.8116, 0.6991, 0.8824], ["O", 0.9473, 0.2172, 0.7919], ["In", 0.5551, 0.4491, 0.7139], ["Hf", 0.3413, 0.9969, 0.9356], ["O", 0.8209, 0.6758, 0.6319], ["O", 0.0006, 0.3316, 0.6917], ["O", 0.8314, 0.1645, 0.7324], ["O", 0.5011, 0.138, 0.9126], ["O", 0.3458, 0.6699, 0.6365], ["O", 0.3037, 0.4755, 0.8544], ["O", 0.8495, 0.6635, 0.9603], ["In", 0.0911, 0.376, 0.8743], ["O", 0.4809, 0.3159, 0.6799], ["O", 0.4847, 0.4742, 0.9605], ["O", 0.3457, 0.4978, 0.6805]]}, "structure_after_r2scan": {"lattice_angstrom": [[9.567, 5.524, 0.0], [-9.567, 5.524, 0.0], [0.0, 0.0, 47.22]], "sites_fractional": [["Ga", 0.9996, 0.4999, 0.594], ["Ga", 0.1634, 0.8338, 0.5948], ["Ga", 0.9967, 0.0002, 0.5929], ["Ga", 0.1609, 0.3342, 0.5945], ["Ga", 0.3296, 0.6655, 0.5959], ["Ga", 0.3298, 0.1666, 0.5938], ["Ga", 0.4958, 0.5002, 0.5953], ["Ga", 0.6589, 0.8278, 0.5936], ["Ga", 0.4965, 0.0019, 0.5948], ["Ga", 0.6632, 0.3336, 0.5935], ["Ga", 0.8298, 0.671, 0.5937], ["Ga", 0.8281, 0.1696, 0.5941], ["N", 0.166, 0.668, 0.5813], ["N", 0.33, 0.0009, 0.5806], ["N", 0.1644, 0.1689, 0.5808], ["N", 0.3297, 0.5008, 0.5811], ["N", 0.4945, 0.8337, 0.5816], ["N", 0.4967, 0.3348, 0.581], ["N", 0.6599, 0.6639, 0.5801], ["N", 0.8269, 0.998, 0.5809], ["N", 0.6606, 0.1671, 0.5802], ["N", 0.8316, 0.5008, 0.5811], ["N", 0.999, 0.8348, 0.5801], ["N", 0.9967, 0.3333, 0.5802], ["Ga", 0.1671, 0.6671, 0.5397], ["Ga", 0.333, 0.0001, 0.5394], ["Ga", 0.1667, 0.1675, 0.5393], ["Ga", 0.333, 0.5005, 0.5398], ["Ga", 0.4988, 0.8333, 0.5397], ["Ga", 0.4996, 0.334, 0.5395], ["Ga", 0.6655, 0.666, 0.5391], ["Ga", 0.8323, 0.9997, 0.5394], ["Ga", 0.6657, 0.1665, 0.5392], ["Ga", 0.8334, 0.5001, 0.5395], ["Ga", 0.0003, 0.8334, 0.5391], ["Ga", 0.9999, 0.3334, 0.5392], ["N", 0.0, 0.5, 0.5256], ["N", 0.1667, 0.8333, 0.5256], ["N", 0.0, 0.0, 0.5256], ["N", 0.1667, 0.3333, 0.5256], ["N", 0.3333, 0.6667, 0.5256], ["N", 0.3333, 0.1667, 0.5256], ["N", 0.5, 0.5, 0.5256], ["N", 0.6667, 0.8333, 0.5256], ["N", 0.5, 0.0, 0.5256], ["N", 0.6667, 0.3333, 0.5256], ["N", 0.8333, 0.6667, 0.5256], ["N", 0.8333, 0.1667, 0.5256], ["Ga", 0.0, 0.5, 0.4842], ["Ga", 0.1667, 0.8333, 0.4842], ["Ga", 0.0, 0.0, 0.4842], ["Ga", 0.1667, 0.3333, 0.4842], ["Ga", 0.3333, 0.6667, 0.4842], ["Ga", 0.3333, 0.1667, 0.4842], ["Ga", 0.5, 0.5, 0.4842], ["Ga", 0.6667, 0.8333, 0.4842], ["Ga", 0.5, 0.0, 0.4842], ["Ga", 0.6667, 0.3333, 0.4842], ["Ga", 0.8333, 0.6667, 0.4842], ["Ga", 0.8333, 0.1667, 0.4842], ["N", 0.1667, 0.6667, 0.4706], ["N", 0.3333, 1.0, 0.4706], ["N", 0.1667, 0.1667, 0.4706], ["N", 0.3333, 0.5, 0.4706], ["N", 0.5, 0.8333, 0.4706], ["N", 0.5, 0.3333, 0.4706], ["N", 0.6667, 0.6667, 0.4706], ["N", 0.8333, 1.0, 0.4706], ["N", 0.6667, 0.1667, 0.4706], ["N", 0.8333, 0.5, 0.4706], ["N", 0.0, 0.8333, 0.4706], ["N", 1.0, 0.3333, 0.4706], ["Ga", 0.1667, 0.6667, 0.4292], ["Ga", 0.3333, 1.0, 0.4292], ["Ga", 0.1667, 0.1667, 0.4292], ["Ga", 0.3333, 0.5, 0.4292], ["Ga", 0.5, 0.8333, 0.4292], ["Ga", 0.5, 0.3333, 0.4292], ["Ga", 0.6667, 0.6667, 0.4292], ["Ga", 0.8333, 1.0, 0.4292], ["Ga", 0.6667, 0.1667, 0.4292], ["Ga", 0.8333, 0.5, 0.4292], ["Ga", 0.0, 0.8333, 0.4292], ["Ga", 1.0, 0.3333, 0.4292], ["N", 0.0, 0.5, 0.4156], ["N", 0.1667, 0.8333, 0.4156], ["N", 0.0, 0.0, 0.4156], ["N", 0.1667, 0.3333, 0.4156], ["N", 0.3333, 0.6667, 0.4156], ["N", 0.3333, 0.1667, 0.4156], ["N", 0.5, 0.5, 0.4156], ["N", 0.6667, 0.8333, 0.4156], ["N", 0.5, 0.0, 0.4156], ["N", 0.6667, 0.3333, 0.4156], ["N", 0.8333, 0.6667, 0.4156], ["N", 0.8333, 0.1667, 0.4156], ["Ga", 0.0, 0.5, 0.3742], ["Ga", 0.1667, 0.8333, 0.3742], ["Ga", 0.0, 0.0, 0.3742], ["Ga", 0.1667, 0.3333, 0.3742], ["Ga", 0.3333, 0.6667, 0.3742], ["Ga", 0.3333, 0.1667, 0.3742], ["Ga", 0.5, 0.5, 0.3742], ["Ga", 0.6667, 0.8333, 0.3742], ["Ga", 0.5, 0.0, 0.3742], ["Ga", 0.6667, 0.3333, 0.3742], ["Ga", 0.8333, 0.6667, 0.3742], ["Ga", 0.8333, 0.1667, 0.3742], ["N", 0.1667, 0.6667, 0.3606], ["N", 0.3333, 1.0, 0.3606], ["N", 0.1667, 0.1667, 0.3606], ["N", 0.3333, 0.5, 0.3606], ["N", 0.5, 0.8333, 0.3606], ["N", 0.5, 0.3333, 0.3606], ["N", 0.6667, 0.6667, 0.3606], ["N", 0.8333, 1.0, 0.3606], ["N", 0.6667, 0.1667, 0.3606], ["N", 0.8333, 0.5, 0.3606], ["N", 0.0, 0.8333, 0.3606], ["N", 1.0, 0.3333, 0.3606], ["H", 0.3333, 1.0, 0.339], ["H", 0.1667, 0.1667, 0.339], ["H", 0.3333, 0.5, 0.339], ["H", 0.5, 0.8333, 0.339], ["H", 0.6667, 0.6667, 0.339], ["H", 0.6667, 0.1667, 0.339], ["H", 0.8333, 0.5, 0.339], ["H", 0.0, 0.8333, 0.339], ["H", 1.0, 0.3333, 0.339], ["Ga", 0.0036, 0.5009, 0.0003], ["Ga", 0.1724, 0.834, 0.0007], ["Ga", 0.0038, 0.0015, 0.0013], ["Ga", 0.1708, 0.3349, 0.003], ["Ga", 0.3389, 0.6693, 0.0006], ["Ga", 0.3393, 0.1653, 0.0008], ["Ga", 0.4979, 0.4942, 0.0003], ["Ga", 0.6664, 0.8311, 0.9987], ["Ga", 0.5066, 0.0005, 0.9987], ["Ga", 0.6756, 0.3342, 0.9964], ["Ga", 0.8406, 0.6668, 0.0003], ["Ga", 0.8362, 0.1657, 0.9983], ["N", 0.1703, 0.6669, 0.0138], ["N", 0.3402, 0.9995, 0.0137], ["N", 0.172, 0.1667, 0.0142], ["N", 0.3382, 0.5029, 0.0148], ["N", 0.5049, 0.8357, 0.0136], ["N", 0.5081, 0.3323, 0.013], ["N", 0.6698, 0.6647, 0.0122], ["N", 0.8337, 0.9981, 0.0128], ["N", 0.6712, 0.1678, 0.0123], ["N", 0.8365, 0.4996, 0.0133], ["N", 0.0043, 0.834, 0.0138], ["N", 0.0001, 0.3319, 0.0135], ["Ga", 0.1671, 0.6666, 0.055], ["Ga", 0.3348, 0.9999, 0.0549], ["Ga", 0.1676, 0.1664, 0.0554], ["Ga", 0.3345, 0.5011, 0.0555], ["Ga", 0.5008, 0.8343, 0.0548], ["Ga", 0.5021, 0.3333, 0.0544], ["Ga", 0.6671, 0.6667, 0.0543], ["Ga", 0.8327, 0.9999, 0.0544], ["Ga", 0.6672, 0.1672, 0.054], ["Ga", 0.8329, 0.4992, 0.0546], ["Ga", 0.0005, 0.8332, 0.0551], ["Ga", 0.9989, 0.3328, 0.0549], ["N", 0.0, 0.5, 0.0686], ["N", 0.1667, 0.8333, 0.0686], ["N", 0.0, 0.0, 0.0686], ["N", 0.1667, 0.3333, 0.0686], ["N", 0.3333, 0.6667, 0.0686], ["N", 0.3333, 0.1667, 0.0686], ["N", 0.5, 0.5, 0.0686], ["N", 0.6667, 0.8333, 0.0686], ["N", 0.5, 0.0, 0.0686], ["N", 0.6667, 0.3333, 0.0686], ["N", 0.8333, 0.6667, 0.0686], ["N", 0.8333, 0.1667, 0.0686], ["Ga", 0.0, 0.5, 0.11], ["Ga", 0.1667, 0.8333, 0.11], ["Ga", 0.0, 0.0, 0.11], ["Ga", 0.1667, 0.3333, 0.11], ["Ga", 0.3333, 0.6667, 0.11], ["Ga", 0.3333, 0.1667, 0.11], ["Ga", 0.5, 0.5, 0.11], ["Ga", 0.6667, 0.8333, 0.11], ["Ga", 0.5, 0.0, 0.11], ["Ga", 0.6667, 0.3333, 0.11], ["Ga", 0.8333, 0.6667, 0.11], ["Ga", 0.8333, 0.1667, 0.11], ["N", 0.1667, 0.6667, 0.1236], ["N", 0.3333, 1.0, 0.1236], ["N", 0.1667, 0.1667, 0.1236], ["N", 0.3333, 0.5, 0.1236], ["N", 0.5, 0.8333, 0.1236], ["N", 0.5, 0.3333, 0.1236], ["N", 0.6667, 0.6667, 0.1236], ["N", 0.8333, 1.0, 0.1236], ["N", 0.6667, 0.1667, 0.1236], ["N", 0.8333, 0.5, 0.1236], ["N", 0.0, 0.8333, 0.1236], ["N", 1.0, 0.3333, 0.1236], ["Ga", 0.1667, 0.6667, 0.165], ["Ga", 0.3333, 1.0, 0.165], ["Ga", 0.1667, 0.1667, 0.165], ["Ga", 0.3333, 0.5, 0.165], ["Ga", 0.5, 0.8333, 0.165], ["Ga", 0.5, 0.3333, 0.165], ["Ga", 0.6667, 0.6667, 0.165], ["Ga", 0.8333, 1.0, 0.165], ["Ga", 0.6667, 0.1667, 0.165], ["Ga", 0.8333, 0.5, 0.165], ["Ga", 0.0, 0.8333, 0.165], ["Ga", 1.0, 0.3333, 0.165], ["N", 0.0, 0.5, 0.1786], ["N", 0.1667, 0.8333, 0.1786], ["N", 0.0, 0.0, 0.1786], ["N", 0.1667, 0.3333, 0.1786], ["N", 0.3333, 0.6667, 0.1786], ["N", 0.3333, 0.1667, 0.1786], ["N", 0.5, 0.5, 0.1786], ["N", 0.6667, 0.8333, 0.1786], ["N", 0.5, 0.0, 0.1786], ["N", 0.6667, 0.3333, 0.1786], ["N", 0.8333, 0.6667, 0.1786], ["N", 0.8333, 0.1667, 0.1786], ["Ga", 0.0, 0.5, 0.22], ["Ga", 0.1667, 0.8333, 0.22], ["Ga", 0.0, 0.0, 0.22], ["Ga", 0.1667, 0.3333, 0.22], ["Ga", 0.3333, 0.6667, 0.22], ["Ga", 0.3333, 0.1667, 0.22], ["Ga", 0.5, 0.5, 0.22], ["Ga", 0.6667, 0.8333, 0.22], ["Ga", 0.5, 0.0, 0.22], ["Ga", 0.6667, 0.3333, 0.22], ["Ga", 0.8333, 0.6667, 0.22], ["Ga", 0.8333, 0.1667, 0.22], ["N", 0.1667, 0.6667, 0.2336], ["N", 0.3333, 1.0, 0.2336], ["N", 0.1667, 0.1667, 0.2336], ["N", 0.3333, 0.5, 0.2336], ["N", 0.5, 0.8333, 0.2336], ["N", 0.5, 0.3333, 0.2336], ["N", 0.6667, 0.6667, 0.2336], ["N", 0.8333, 1.0, 0.2336], ["N", 0.6667, 0.1667, 0.2336], ["N", 0.8333, 0.5, 0.2336], ["N", 0.0, 0.8333, 0.2336], ["N", 1.0, 0.3333, 0.2336], ["H", 0.3333, 1.0, 0.2552], ["H", 0.1667, 0.1667, 0.2552], ["H", 0.3333, 0.5, 0.2552], ["H", 0.5, 0.8333, 0.2552], ["H", 0.6667, 0.6667, 0.2552], ["H", 0.6667, 0.1667, 0.2552], ["H", 0.8333, 0.5, 0.2552], ["H", 0.0, 0.8333, 0.2552], ["H", 1.0, 0.3333, 0.2552], ["O", 0.1696, 0.8424, 0.6338], ["O", 0.1509, 0.3926, 0.7932], ["O", 0.9604, 0.9897, 0.7372], ["O", 0.6159, 0.5508, 0.86], ["O", 0.8169, 0.9982, 0.6907], ["In", 0.0659, 0.1858, 0.8153], ["O", 0.5987, 0.6997, 0.9048], ["In", 0.1807, 0.5005, 0.9411], ["O", 0.6249, 0.6401, 0.6923], ["O", 0.2885, 0.2542, 0.8004], ["O", 0.8604, 0.1654, 0.9016], ["O", 0.3415, 0.5994, 0.908], ["Hf", 0.4879, 0.7876, 0.9289], ["In", 0.3111, 0.2967, 0.939], ["O", 0.4526, 0.5291, 0.7476], ["O", 0.4252, 0.3747, 0.9016], ["O", 0.9832, 0.8325, 0.6873], ["Hf", 0.4401, 0.5323, 0.8808], ["O", 0.7305, 0.777, 0.7872], ["O", 0.6348, 0.1729, 0.6902], ["O", 0.1096, 0.5899, 0.8475], ["O", 0.22, 0.7109, 0.7979], ["In", 0.1293, 0.4838, 0.6634], ["O", 0.6376, 0.8015, 0.9598], ["O", 0.9736, 0.1717, 0.8526], ["O", 0.3555, 0.2525, 0.74], ["O", 0.1731, 0.6697, 0.6866], ["O", 0.5148, 0.0013, 0.9587], ["O", 0.1896, 0.0028, 0.9159], ["O", 0.8879, 0.8845, 0.9116], ["In", 0.8079, 0.8132, 0.7103], ["In", 0.1682, 0.7014, 0.8875], ["Hf", 0.0887, 0.7438, 0.8258], ["O", 0.8665, 0.5062, 0.6904], ["Hf", 0.0004, 0.1628, 0.7091], ["O", 0.9976, 0.4996, 0.6332], ["O", 0.4565, 0.0008, 0.7389], ["Hf", 0.8033, 0.3274, 0.7115], ["In", 0.4807, 0.2731, 0.8108], ["O", 0.4948, 0.8279, 0.6824], ["In", 0.8159, 0.9956, 0.7693], ["O", 0.3428, 0.6753, 0.9618], ["Hf", 0.5117, 0.1778, 0.6578], ["O", 0.0043, 0.9966, 0.9623], ["In", 0.7324, 0.6642, 0.8229], ["O", 0.4486, 0.072, 0.8023], ["Hf", 0.3066, 0.3257, 0.6575], ["O", 0.6228, 0.9661, 0.9101], ["O", 0.1155, 0.2876, 0.7423], ["In", 0.3346, 0.0758, 0.7212], ["In", 0.3239, 0.8304, 0.6595], ["O", 0.052, 0.4934, 0.9067], ["In", 0.8128, 0.0013, 0.6473], ["O", 0.6445, 0.4655, 0.7981], ["In", 0.0322, 0.7002, 0.7093], ["In", 0.1225, 0.973, 0.6581], ["O", 0.912, 0.6988, 0.8502], ["In", 0.7607, 0.0086, 0.8692], ["O", 0.3329, 0.8339, 0.914], ["O", 0.5059, 0.2309, 0.8521], ["O", 0.5871, 0.9612, 0.8471], ["O", 0.8104, 0.1665, 0.632], ["Hf", 0.5376, 0.7056, 0.7728], ["O", 0.9894, 0.6992, 0.9082], ["O", 0.1455, 0.1652, 0.6829], ["O", 0.9919, 0.0042, 0.7927], ["In", 0.7897, 0.5235, 0.7652], ["Hf", 0.5026, 0.6651, 0.6619], ["O", 0.9909, 0.0048, 0.6319], ["Hf", 0.0293, 0.8587, 0.9367], ["O", 0.2368, 0.868, 0.8552], ["O", 0.7227, 0.5429, 0.9113], ["O", 0.6659, 0.3852, 0.7327], ["O", 0.6663, 0.8537, 0.7387], ["O", 0.178, 0.34, 0.9645], ["Hf", 0.6926, 0.1559, 0.9287], ["O", 0.0132, 0.5119, 0.9613], ["O", 0.1787, 0.8865, 0.7429], ["In", 0.5909, 0.3425, 0.889], ["O", 0.4439, 0.5896, 0.8061], ["Hf", 0.2911, 0.3558, 0.7652], ["O", 0.48, 0.0127, 0.6341], ["O", 0.7699, 0.8343, 0.8547], ["O", 0.1789, 0.8563, 0.962], ["O", 0.4708, 0.497, 0.6347], ["In", 0.4448, 0.0188, 0.8483], ["Hf", 0.3429, 0.9064, 0.7767], ["In", 0.9553, 0.1007, 0.9317], ["O", 0.3205, 0.0116, 0.6799], ["O", 0.3487, 0.1598, 0.9618], ["O", 0.8819, 0.7055, 0.7389], ["O", 0.7715, 0.3378, 0.9037], ["Hf", 0.8735, 0.499, 0.9306], ["O", 0.6446, 0.8114, 0.6334], ["Hf", 0.0182, 0.8701, 0.7694], ["O", 0.927, 0.461, 0.7467], ["In", 0.6065, 0.9788, 0.7139], ["O", 0.9279, 0.6861, 0.7937], ["O", 0.1638, 0.3433, 0.6339], ["In", 0.2558, 0.5665, 0.8214], ["In", 0.9749, 0.33, 0.7668], ["O", 0.8303, 0.1525, 0.9589], ["O", 0.1383, 0.2682, 0.9137], ["O", 0.1714, 0.9101, 0.7977], ["In", 0.6586, 0.6358, 0.9432], ["O", 0.7192, 0.341, 0.9577], ["O", 0.6555, 0.3338, 0.6337], ["In", 0.8349, 0.5229, 0.6487], ["O", 0.3325, 0.1769, 0.6339], ["O", 0.4781, 0.839, 0.778], ["Hf", 0.8064, 0.7223, 0.8835], ["O", 0.875, 0.1684, 0.794], ["In", 0.5307, 0.4457, 0.7152], ["Hf", 0.3509, 0.0057, 0.9351], ["O", 0.8193, 0.6766, 0.6317], ["O", 0.9794, 0.3238, 0.6922], ["O", 0.8169, 0.165, 0.7339], ["O", 0.51, 0.1492, 0.9119], ["O", 0.3318, 0.6649, 0.6362], ["O", 0.2619, 0.4497, 0.8571], ["O", 0.8543, 0.6679, 0.9599], ["In", 0.0589, 0.3368, 0.8808], ["O", 0.4592, 0.306, 0.6817], ["O", 0.4849, 0.4739, 0.9613], ["O", 0.3275, 0.4911, 0.6804]]}, "definitions": "The barrier for holes is the channel's valence edge less the insulator's, and that for electrons is the insulator's conduction edge less the channel's. By our own rule, the glass's valence edge passes over one filled level for every 20 anions, which in oxides usually puts it 0.2 to 0.7 eV under the highest, and with nitrogen can put it further. Its conduction edge passes over up to as many empty levels that are spread over fewer than ten atoms.", "run_times": ["r²SCAN and HSE06 on the channel's crystal (4 atoms): 11 s on 16 vCPUs (Intel Xeon).", "melt, quench and vibrations of the glass with PET-MAD, 6 runs (108 atoms): 2,536 to 2,999 s each on 4 vCPUs (AMD EPYC).", "r²SCAN relaxation of the glass in the DFT code, 6 runs (108 atoms): 179 to 828 s each on 16 vCPUs (AMD EPYC, Intel Xeon).", "levels of the glass in the DFT code, once with HSE06 and twice with dielectric-dependent PBE0, 6 runs (108 atoms): 444 to 986 s each on 16 vCPUs (AMD EPYC, Intel Xeon).", "melt and quench of the insulator on the channel with PET-MAD, 10 runs (293 atoms): 1,024 to 2,036 s each on 16 vCPUs (AMD EPYC, Intel Xeon).", "r²SCAN relaxation of the stack in the DFT code, 10 runs (383 atoms): 410 to 1,141 s each on 16 vCPUs (AMD EPYC, Intel Xeon)."]}